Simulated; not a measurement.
{"material": "amorphous SiO₂/largely crystalline HfO₂ with an oxide layer of Cs, at 3.6×10¹⁴ cations/cm²", "family": "thinner and thicker dipole layers between amorphous silica and largely crystalline hafnia", "design": {"dopant": "Cs", "codopant": null, "share": 50, "cations": 4}, "added_cations_1e14_per_cm2": {"Cs": 3.63}, "method": "Learned potentials made this structure. NEP89 quenched the two films, and PET-MAD relaxed them, and then, with every mass set to 25 u, melted the middle of the stack at 5000 K, held it at 3200 K for 4.5 ps, cooled it to 1400 K in 9 ps and then to 100 K, and relaxed it. r²SCAN at 500 eV (PAW, Γ point, dipole correction) then relaxed it for up to 12 steps, towards 0.12 eV/Å. Atoms tagged 0 stayed where the potentials put them, and those tagged 2 moved as one body. The undoped stacks' and crystalline oxides' values were calculated beforehand in the DFT code, with the same PAW files. A threshold shift is the vacuum step of a blank, which is the same stack with a layer of HfO₂, less this stack's. The blank's layer has as many cations as this one. What HSE06 adds to the blank is taken from a blank with eight. No cell was tested for whether bonds still join the silica to the hafnia.", "check_against_measurements": "At this dose the method failed its check. With La, Al and Y, mean shifts from the blank were 0.165 V off, where predicting no shift gives 0.166, though the three came out in the measured order. From the stack with no layer, which wasn't the check's zero, they were 0.05 V off. The measured values were interpolated or scaled from other doses, and the other elements and quantities are unchecked at this one. No measured shift was compared for Cs.", "limits": "There is no silicon channel, gate metal or fixed charge, and the layer was put at the interface by hand. The potentials have no explicit long-range electrostatics. PET-MAD's energies favour large dipoles more than r²SCAN's do, so it probably exaggerates differences between layers. The slab's free faces can set its gap. The melt's height is fixed by an assumed volume for each oxide, which the added thickness mostly repeats.", "note": "This is one small glass. Its step scatters from glass to glass by 0.6 to 1.2 V, depending on the layer, so only the mean of many is a prediction. A state's shares are as the DFT code divides it among the atoms, and another division would give other shares.", "zero_of_the_shifts": "The blank only adds HfO₂ to HfO₂, which should shift nothing, yet its vacuum step lies 0.21 ± 0.05 V from that of the stack with no layer, for an unknown cause. So the zero of these shifts is unsure by about that much, and those from the blank were mostly more negative than the measured ones.", "threshold_shift_of_all_cells_V": {"mean": -1.535, "standard_error": 0.116, "cells": 126, "mean_from_the_stack_with_no_layer": -1.317}, "r2SCAN": {"vacuum_step_hafnia_less_silica_eV": -0.533, "slab_gap_eV": 3.29, "highest_filled_state_shares": {"O": 0.93, "Si": 0.04, "Hf": 0.0, "Cs": 0.03}, "lowest_empty_state_shares": {"O": 0.58, "Si": 0.06, "Hf": 0.18, "Cs": 0.18}, "threshold_shift_V": -1.169, "largest_force_left_eV_per_angstrom": 0.108, "dopants": {"Cs": {"effective_coordination_number": 4.85, "oxygen_bond_angstrom": 3.062, "share_of_its_oxygens_on_Si": 0.56, "share_of_its_oxygens_on_Hf": 0.44}}, "Si_O_Si_bridges": 48, "oxygens_on_one_Si": 1, "O_O_bonds": 0}, "structure_from_the_learned_potentials": {"cell_angstrom": [10.5, 10.5, 28.0], "elements": "O Si Si O O Si Si O O Si O O Si O O O O O Si O O O O O O O O O Si O O Si O O O Si Si O O O Si O O O Si O O Si O O Si Si Si O Si O O O O Si O O Si Si Si O Si Si O O O O O O Hf O Hf Hf O O O O Hf Hf O Hf O O O O O O Hf Hf O O Hf Hf O O Hf O O Hf Hf O O O O Hf Hf O O Hf O O Hf O O O O O Hf O O Hf O Hf O Hf O O O O Hf O O O Hf O O O O Hf O Cs Cs Cs Cs O", "tags": "011101000001011010001111010101010000000011110111101000111001010111011001112211222121221112221211221122122221111211211122121212111222221211221121111111", "positions_angstrom": [[0.079, 10.281, 7.397], [7.488, 3.001, 11.758], [6.963, 5.629, 10.306], [1.131, 3.609, 9.545], [1.404, 2.57, 7.193], [6.552, 3.204, 8.83], [5.028, 10.358, 6.761], [2.867, 2.865, 5.083], [10.083, 4.404, 7.417], [9.795, 4.608, 5.805], [2.537, 8.238, 8.165], [7.558, 2.664, 9.961], [1.362, 2.436, 5.572], [8.921, 8.42, 11.412], [4.475, 0.442, 10.72], [9.0, 10.304, 5.238], [7.676, 6.958, 9.721], [5.268, 10.115, 8.34], [1.043, 3.939, 7.993], [8.203, 4.44, 5.454], [8.647, 9.176, 8.886], [5.69, 6.248, 11.168], [0.724, 2.22, 11.663], [0.638, 8.873, 9.903], [4.459, 1.349, 6.458], [8.663, 1.713, 11.928], [0.972, 0.906, 5.181], [4.364, 8.3, 10.075], [0.024, 10.211, 5.76], [1.42, 4.765, 11.846], [4.045, 9.175, 6.228], [4.659, 2.089, 10.694], [6.815, 3.069, 7.237], [0.403, 8.743, 5.238], [2.076, 5.134, 7.598], [9.358, 0.05, 8.449], [3.682, 5.298, 7.82], [0.218, 3.483, 5.045], [10.279, 6.094, 5.355], [7.656, 1.917, 5.118], [4.302, 6.748, 10.516], [0.092, 10.272, 12.025], [7.823, 4.716, 11.297], [3.22, 2.817, 11.092], [0.621, 7.326, 5.978], [3.875, 5.648, 9.402], [5.782, 2.549, 11.763], [5.157, 9.711, 9.896], [6.625, 9.373, 10.518], [2.228, 7.192, 5.768], [0.004, 8.776, 11.402], [4.264, 2.882, 5.929], [7.805, 0.562, 5.983], [8.265, 0.832, 7.528], [10.018, 1.169, 11.302], [5.097, 2.516, 9.204], [6.419, 4.826, 9.027], [6.435, 10.212, 5.979], [4.238, 3.925, 7.186], [1.618, 6.324, 11.388], [4.31, 6.599, 7.066], [1.25, 6.461, 9.819], [3.308, 7.849, 6.777], [1.686, 3.34, 11.017], [1.139, 7.76, 8.823], [9.907, 0.888, 9.71], [7.058, 3.302, 5.666], [7.916, 8.486, 10.128], [3.172, 6.67, 11.691], [5.545, 3.432, 5.05], [0.199, 7.421, 7.563], [7.523, 3.383, 13.35], [9.737, 7.256, 19.273], [4.502, 7.264, 19.289], [4.24, 3.756, 21.429], [0.358, 3.759, 22.904], [5.892, 9.01, 18.798], [3.214, 7.275, 17.714], [5.656, 5.511, 20.947], [3.126, 5.506, 21.141], [2.8, 0.255, 22.952], [7.316, 9.018, 17.238], [6.904, 2.005, 22.53], [0.689, 5.491, 18.756], [8.377, 5.507, 21.142], [6.905, 9.005, 22.53], [9.767, 2.016, 17.298], [3.252, 3.63, 15.401], [2.059, 9.004, 17.276], [8.049, 7.255, 22.954], [5.609, 3.759, 22.902], [5.653, 2.009, 20.944], [3.255, 3.775, 17.266], [1.655, 9.004, 22.531], [9.739, 0.255, 19.275], [9.747, 3.763, 19.278], [1.655, 5.505, 22.532], [4.242, 7.257, 21.431], [9.754, 9.009, 17.327], [9.768, 5.504, 17.279], [1.655, 2.006, 22.53], [0.359, 0.259, 22.903], [4.546, 5.614, 17.259], [9.492, 3.756, 21.43], [9.491, 7.258, 21.43], [0.358, 7.261, 22.906], [0.404, 2.01, 20.946], [2.055, 5.654, 17.213], [7.315, 2.015, 17.238], [8.475, 7.267, 17.712], [5.855, 5.482, 18.78], [3.127, 9.005, 21.142], [1.768, 7.266, 19.137], [8.484, 3.765, 17.713], [8.05, 0.255, 22.952], [1.74, 3.741, 18.836], [8.474, 0.253, 17.716], [0.72, 7.482, 12.16], [2.8, 7.253, 22.954], [3.126, 2.008, 21.141], [7.014, 7.253, 19.071], [8.376, 9.007, 21.142], [3.218, 0.225, 17.75], [2.801, 3.755, 22.955], [4.526, 9.022, 17.314], [9.49, 0.257, 21.429], [4.548, 3.766, 19.201], [5.858, 2.038, 18.805], [7.016, 0.262, 19.082], [4.24, 0.257, 21.429], [5.608, 0.26, 22.902], [0.406, 5.511, 20.947], [8.377, 2.007, 21.14], [5.608, 7.26, 22.905], [0.646, 9.0, 18.812], [0.405, 9.01, 20.946], [2.021, 1.804, 17.21], [4.51, 0.235, 19.316], [6.905, 5.505, 22.531], [5.655, 9.009, 20.947], [1.771, 0.229, 19.169], [7.051, 3.769, 19.085], [8.051, 3.755, 22.954], [0.687, 2.001, 18.776], [7.323, 5.506, 17.209], [9.009, 5.689, 13.773], [0.772, 2.42, 14.676], [5.046, 5.187, 14.034], [5.79, 1.396, 14.602], [4.534, 1.874, 17.317]]}, "structure_after_r2SCAN": {"cell_angstrom": [10.5, 10.5, 28.0], "elements": "O Si Si O O Si Si O O Si O O Si O O O O O Si O O O O O O O O O Si O O Si O O O Si Si O O O Si O O O Si O O Si O O Si Si Si O Si O O O O Si O O Si Si Si O Si Si O O O O O O Hf O Hf Hf O O O O Hf Hf O Hf O O O O O O Hf Hf O O Hf Hf O O Hf O O Hf Hf O O O O Hf Hf O O Hf O O Hf O O O O O Hf O O Hf O Hf O Hf O O O O Hf O O O Hf O O O O Hf O Cs Cs Cs Cs O", "tags": "011101000001011010001111010101010000000011110111101000111001010111011001112211222121221112221211221122122221111211211122121212111222221211221121111111", "positions_angstrom": [[0.079, 10.281, 7.397], [7.452, 2.898, 11.76], [6.994, 5.577, 10.376], [1.113, 3.608, 9.542], [1.404, 2.57, 7.193], [6.543, 3.182, 8.84], [5.028, 10.358, 6.761], [2.867, 2.865, 5.083], [10.083, 4.404, 7.417], [9.795, 4.608, 5.805], [2.537, 8.238, 8.165], [7.529, 2.591, 9.958], [1.362, 2.436, 5.572], [8.935, 8.479, 11.423], [4.452, 0.402, 10.698], [9.0, 10.304, 5.238], [7.712, 6.92, 9.811], [5.268, 10.115, 8.34], [1.043, 3.939, 7.993], [8.203, 4.44, 5.454], [8.641, 9.171, 8.887], [5.698, 6.182, 11.205], [0.652, 2.265, 11.676], [0.635, 8.865, 9.889], [4.459, 1.349, 6.458], [8.621, 1.593, 11.894], [0.972, 0.906, 5.181], [4.407, 8.248, 10.046], [0.024, 10.211, 5.76], [1.442, 4.77, 11.836], [4.045, 9.175, 6.228], [4.619, 2.05, 10.666], [6.815, 3.069, 7.237], [0.403, 8.743, 5.238], [2.076, 5.134, 7.598], [9.358, 0.05, 8.449], [3.682, 5.298, 7.82], [0.218, 3.483, 5.045], [10.279, 6.094, 5.355], [7.656, 1.917, 5.118], [4.332, 6.706, 10.529], [0.149, 10.275, 12.001], [7.823, 4.616, 11.348], [3.175, 2.762, 11.057], [0.621, 7.326, 5.978], [3.894, 5.62, 9.401], [5.734, 2.503, 11.736], [5.164, 9.678, 9.888], [6.628, 9.356, 10.522], [2.228, 7.192, 5.768], [0.023, 8.774, 11.396], [4.264, 2.882, 5.929], [7.805, 0.562, 5.983], [8.265, 0.832, 7.528], [10.012, 1.152, 11.284], [5.073, 2.508, 9.185], [6.463, 4.802, 9.066], [6.435, 10.212, 5.979], [4.238, 3.925, 7.186], [1.635, 6.331, 11.384], [4.31, 6.599, 7.066], [1.268, 6.455, 9.813], [3.308, 7.849, 6.777], [1.659, 3.337, 11.02], [1.144, 7.751, 8.823], [9.939, 0.891, 9.688], [7.058, 3.302, 5.666], [7.93, 8.474, 10.147], [3.186, 6.675, 11.683], [5.545, 3.432, 5.05], [0.199, 7.421, 7.563], [7.473, 3.195, 13.36], [9.695, 6.081, 19.144], [4.454, 6.094, 19.17], [4.197, 2.577, 21.304], [0.315, 2.58, 22.778], [5.833, 7.831, 18.672], [3.151, 6.104, 17.608], [5.613, 4.332, 20.821], [3.083, 4.327, 21.016], [2.757, -0.924, 22.827], [7.253, 7.826, 17.126], [6.861, 0.826, 22.404], [0.63, 4.321, 18.629], [8.334, 4.328, 21.016], [6.862, 7.826, 22.404], [9.72, 0.841, 17.171], [3.322, 2.525, 15.289], [1.991, 7.834, 17.144], [8.006, 6.076, 22.828], [5.566, 2.58, 22.776], [5.61, 0.83, 20.819], [3.224, 2.611, 17.166], [1.612, 7.825, 22.406], [9.693, -0.924, 19.138], [9.699, 2.587, 19.145], [1.612, 4.326, 22.407], [4.198, 6.078, 21.305], [9.695, 7.827, 17.188], [9.706, 4.326, 17.153], [1.612, 0.826, 22.404], [0.316, -0.92, 22.778], [4.485, 4.458, 17.165], [9.449, 2.577, 21.304], [9.448, 6.079, 21.304], [0.315, 6.082, 22.78], [0.361, 0.831, 20.821], [1.982, 4.487, 17.072], [7.261, 0.842, 17.105], [8.4, 6.086, 17.617], [5.805, 4.311, 18.671], [3.084, 7.826, 21.016], [1.717, 6.095, 19.016], [8.422, 2.591, 17.591], [8.007, -0.924, 22.827], [1.689, 2.582, 18.72], [8.417, -0.924, 17.592], [0.741, 7.489, 12.153], [2.756, 6.074, 22.829], [3.083, 0.829, 21.015], [6.963, 6.082, 18.98], [8.334, 7.828, 21.016], [3.169, -0.946, 17.621], [2.758, 2.576, 22.83], [4.463, 7.829, 17.188], [9.447, -0.922, 21.303], [4.5, 2.583, 19.056], [5.814, 0.854, 18.672], [6.972, -0.915, 18.952], [4.197, -0.922, 21.303], [5.565, -0.919, 22.777], [0.363, 4.332, 20.822], [8.334, 0.828, 21.014], [5.565, 6.08, 22.78], [0.589, 7.83, 18.677], [0.362, 7.83, 20.82], [1.988, 0.664, 17.096], [4.464, -0.944, 19.179], [6.862, 4.326, 22.406], [5.612, 7.83, 20.821], [1.722, -0.941, 19.03], [7.001, 2.585, 18.963], [8.008, 2.576, 22.829], [0.636, 0.836, 18.653], [7.252, 4.339, 17.118], [9.41, 5.063, 13.964], [0.8, 1.324, 14.623], [4.988, 4.633, 14.133], [5.751, 0.87, 14.4], [4.496, 0.69, 17.182]]}, "run_times": ["melt and quench of 2 cells with the learned potential PET-MAD, 64 runs (150 atoms): 2,106 to 4,467 s each on 4 vCPUs (AMD EPYC, Intel Xeon).", "r²SCAN relaxation, 127 runs (150 atoms): 109 to 1,030 s each on 16 vCPUs (AMD EPYC, Intel Xeon).", "HSE06 single point, 4 runs (150 atoms): 405 to 669 s each on 16 vCPUs (AMD EPYC, Intel Xeon)."]}